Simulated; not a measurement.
{"formula": "CaZr2TeO8", "space_group": "Cmmm", "property": "point defect", "of": {"defect": "Ca vacancy"}, "method": {"name": "r²SCAN supercell at one k-point, searched from several starting structures in PBEsol, corrected for its size, and set against HSE06's band edges", "program": "VASP 6.6.1, with our DFT code for the band edges and the permittivity, and pydefect 0.10.1 for the correction", "known_error": "This sort of defect wasn't checked systematically, but donors' levels deeper than 0.1 eV were 0.4 eV from measured ones on average, and anion vacancies' 0.6 eV, and localised holes were up to 0.8 eV too deep; formation energies were 0.5 eV off for Schottky and Frenkel pairs, nearly all in halides, and a like calculation of neutral oxygen vacancies was 0.8 eV off."}, "notes": ["Charges from +2 to −2 were calculated, in a supercell of 48 atoms whose images lie 9.5 Å apart. There, at one mean-value k-point, away from Γ, VASP relaxed 27 defect structures with PBEsol, and then, with r²SCAN, the best at each charge that the defect held. A relaxation stops, often at its first step in the second functional, once it is predicted to gain under 4 meV more in the first or 8 meV in the second, and that gain is counted. One that runs out of steps may have up to 50 meV left. The size correction (after Kumagai and Oba) uses a static permittivity of 15.9 to 19.2 by axis.", "The remaining notes are on the crystal's structure and ground state.", "The gap in r²SCAN is typically 20 to 30% too narrow, by our tests."], "caution": "Some of these results are doubtful; see the notes after them.", "values": {"host_band_gap_eV": 3.94, "stable_charges": [2, 0, -1, -2], "further_charges_may_be_stable": true, "transition_levels": [{"charges": "+2/0", "above_valence_band_eV": 0.71, "below_conduction_band_eV": 3.23}, {"charges": "0/-1", "above_valence_band_eV": null, "below_conduction_band_eV": null}, {"charges": "-1/-2", "above_valence_band_eV": 1.39, "below_conduction_band_eV": 2.55, "kind": "hole localised at the defect"}], "formation_energy_with_fermi_level_at_valence_band_top_eV": {"+2": 2.79, "0": 4.22, "-1": 5.15, "-2": 6.54}, "formation_energy_with_fermi_level_in_mid_gap_eV": 2.6, "growth_for_these_energies": {"favours_the_defect": "most", "chemical_potentials_from_elements_at_0_K_eV": {"Ca": -6.3}, "in_equilibrium_with": ["the phases into which the crystal would decompose, in its place", "O₂ gas at 1000 K and 1 bar", "solid ZrO₂ from the Materials Project", "solid CaZrTeO₆ from our own calculations", "solid CaTe₂O₅ from the Materials Project"]}, "opposite_growth": {"chemical_potentials_from_elements_at_0_K_eV": {"Ca": -6.09}, "in_equilibrium_with": ["the phases into which the crystal would decompose, in its place", "solid ZrO₂ from the Materials Project", "solid CaZrTeO₆ from our own calculations", "solid Ca₅Te₃O₁₄ from the Materials Project", "solid Ca₄Te₅O₁₄ from the Materials Project"], "adds_to_formation_energy_eV": 0.22}, "unpaired_electrons": {"+2": 0, "0": 0, "-1": 1, "-2": 0}, "capture_of_a_carrier": {"charge_before": -1, "captures": "electron", "zero_phonon_line_eV": 2.55, "relaxation_energy_eV": 1.58, "mean_phonon_energy_meV": 56, "huang_rhys_factor": 28.4, "classical_barrier_to_nonradiative_capture_eV": 0.15, "emission_peak_if_radiative_eV": 0.97, "emission_width_at_300_K_eV": 0.79}}, "structure": {"cell": {"a": 6.759, "b": 6.889, "c": 6.605}, "sites": [["Ca", "2a", 0, 0, 0], ["Zr", "4l", 0, 0.5, 0.2442], ["Te", "2d", 0, 0, 0.5], ["O", "4i", 0, 0.3204, 0], ["O", "4j", 0, 0.285, 0.5], ["O", "8o", 0.195, 0, 0.2894]], "relaxed_in": "r²SCAN", "starting_structure": "a calculated one from the Alexandria database"}, "ground_state": {"method": "r²SCAN", "program": "our DFT code", "energy_above_hull_meV_per_atom": 63, "magnetic_order": "none"}, "notes_on_the_results": {"notes": ["Aligned by the mean electrostatic potential, HSE06's valence-band top lies 0.80 eV below r²SCAN's, and its conduction-band bottom 0.34 eV above r²SCAN's, whose gap is 2.80 eV with the supercell's settings. These values leave out spin–orbit coupling, which hardly changes the ground state's gap. Unless it is said below, a deep level stays put while those edges move, so its depth changes by that edge's shift.", "The level (+2/0) takes more than one electron at once (negative U), and there the charge +1 lies 1.43 eV higher. The level (0/−1) isn't settled, since if the localised hole comes out too deep, it comes out too near the valence band. The crossing (0/−2) doesn't depend on that, and lies 1.16 eV above the valence-band top. At the level (−1/−2) the hole is localised on a pair of O that were 2.50 Å apart. Its energy is taken from the orbital that it empties, in the distorted cell with that orbital filled, since r²SCAN would spread it out, and moves with the valence-band top from r²SCAN to HSE06.", "At a charge of −2, its 6 nearest O (at first 2.21 to 2.32 Å away) move by under 0.05 Å on average. At a charge of 0, its 6 nearest O (at first 2.21 to 2.32 Å away) move by up to 0.6 Å outwards and 0.1 Å inwards, and two O have formed a bond of 1.53 Å. At a charge of +2, one O atom nearby moves 1.8 Å, and then has 2 O at 1.48 Å. At a charge of −1 the defect has the localised hole. It is shared by two O, which close from 2.50 to 2.21 Å and hold 55% and 33% of its orbital.", "These energies put the crystal 63 meV per atom above its competing phases of other formulas, so it is taken as level with them, which narrows the chemical potentials' range or fixes them.", "At a charge of −1 the defect can capture an electron from the conduction-band bottom, which frees 2.55 eV. The atoms then move, by 2.9 amu^½ Å in mass-weighted distance, and give 1.58 eV to phonons, so the emission peaks at 0.97 eV. Of that relaxation, 0.28 eV is the correction for the cell's size, mostly for the ions' polarisation beyond it. The motion and its forces are only those within the cell. By the forces that set off that motion, the phonons' mean energy is 56 meV, and so the Huang–Rhys factor is 28. That makes the band 0.70 eV wide at half its height in the cold, and 0.79 eV at 300 K. The two states' parabolas cross 0.15 eV up, which is the classical barrier to capture without light. Any error in HSE06's gap passes into these energies. Stiff modes rule the phonons' mean energy, so the Huang–Rhys factor is a lower bound. The electron is taken from its band's edge, though by this method it first traps itself in this crystal, by 0.45 eV, which would lower the zero-phonon line by as much. In our tests in GaN, this method's emission peaks were 0.15 to 0.9 eV too low.", "At a charge of +2 at least one starting structure didn't settle, or rearranged the whole cell, and is left out. At a charge of 0 or above, the vacancy's holes can bond the anions around it in many ways. So further starting structures brought those anions together, or moved one towards the empty site. The most promising new structures, if any, were also relaxed in r²SCAN, and count where it finds them clearly lower. A still lower one isn't ruled out.", "With the Fermi level at the valence-band top, Zr on Ca's site and a distant vacancy of Zr together cost 3.0 eV less, so there this vacancy may turn into such a pair. By this method a hole also traps itself in the perfect crystal, by 0.57 eV, so no more than the rest of its depth binds it to the defect.", "These numbers aren't settled, and are only for information. Counted from the valence-band top, the runs put the level (0/−1) at 0.93 eV.", "With the Fermi level at the valence-band top, the formation energy is 4.93 eV at a charge of +1. By these runs that charge is never stable.", "O₂ is taken as no richer than at 1000 K and 1 bar, and all else is at 0 K. With the Fermi level less than 0.67 eV below the conduction-band bottom its energy is below zero, so it would form until it had pushed the Fermi level back. No growth is in equilibrium with so unstable a crystal. Its own atoms' chemical potentials are on average 0.06 eV higher than those that are used, and one element's may be many times that, which would shift the formation energies, but not the levels.", "The level (+2/0) lies inside r²SCAN's own valence band, and would leave the gap if it moved with that edge to HSE06's. By this method, the last hole at a charge of +2 is bound hardly more deeply, if at all, than one that traps itself in the perfect crystal, which gains 0.57 eV with its self-interaction avoided. So it may belong or pass to the host, and that charge may not be stable. The charge −1 is stable by only 0.23 eV, which is within this method's error, so it may not be stable at all. Only the nearest neighbours are listed, so longer bonds may be left out. HSE06 often makes so wide a gap too narrow, by a few tenths of an eV or, in the widest, by over 2 eV, so levels may lie further from one edge or both than is given, and one just inside the true gap may be missed. The edges' error also passes into the formation energies of charged states, and of those with a shallow or localised carrier."]}, "run_times": {"this_property": ["Our DFT code, r²SCAN single point (12 atoms, 72 k-points): 8 s on 4 vCPUs (Intel Xeon).", "Our DFT code, HSE06 single point (12 atoms, 64 k-points): 36 s on 16 vCPUs (Intel Xeon).", "Our DFT code, r²SCAN single point with band energies (12 atoms, 108 k-points, bands at 4 k-points): 10 s on 4 vCPUs (Intel Xeon).", "Our DFT code, r²SCAN DFPT Γ-point phonons, permittivity and Born charges with their ground state (12 atoms, 72 k-points, further k-points of its own for the field's response): 27 s on 16 vCPUs (AMD EPYC).", "pydefect, finite-size charge corrections, 28 runs: 2 to 3 s each on 4 vCPUs (AMD EPYC), summing to 76 s.", "Its runs, timed or not, include those on the perfect crystal, and any on an element, but not those behind its hull of competing phases."]}}